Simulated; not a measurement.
{"formula": "Ag2SeS3", "space_group": "Cc", "property": "lattice thermal conductivity", "of": {"temperature_K": 600}, "method": {"name": "the phonons' Boltzmann equation with three-phonon, four-phonon and isotope scattering, and wave-like tunnelling between branches, on forces from r²SCAN", "program": "The DFT code, phono3py 4.13 and FourPhonon 1.3, with our own scripts for the force constants", "known_error": "In our tests near 300 K, some in PBEsol, crystals that were too anharmonic for this method or had imaginary modes came out at 0.3 to 4 times the measured value."}, "notes": ["The crystal is taken as perfectly ordered, and any mixing of its elements on one kind of site, as in a solid solution, would usually lower the conductivity, and greatly if their masses differ widely.", "An element's sites are numbered in the order in which the structure lists them.", "Wavevectors q are in the reciprocal axes of the conventional cell.", "The remaining notes are on the crystal's structure and ground state.", "r²SCAN puts Cu's and Ag's filled d levels too high, so such a compound's gap is typically 0.6 to 1.1 eV too narrow, and can close."], "caution": "Some of these results are doubtful; see the notes after them.", "values": {"conductivity_W_per_m_K": null}, "structure": {"cell": {"a": 6.632, "b": 11.277, "c": 7.858, "beta": 113.17}, "sites": [["Ag", "4a", 0, 0.0313, 0], ["Ag", "4a", 0.0461, 0.3007, 0.5504], ["Se", "4a", 0.0262, 0.36, 0.0594], ["S", "4a", 0.3929, 0.3785, 0.1849], ["S", "4a", 0.4215, 0.0173, 0.1646], ["S", "4a", 0.4692, 0.2845, 0.7267]], "relaxed_in": "r²SCAN", "starting_structure": "a calculated one from the Alexandria database"}, "ground_state": {"method": "r²SCAN", "program": "dft", "energy_above_hull_meV_per_atom": 71, "magnetic_order": "none"}, "notes_on_the_results": {"notes": ["The conductivity isn't settled, since in displacements as large as thermal motion's at 600 K the cubic forces are 35.3% of the harmonic ones, and we trust force constants of the lattice at rest only up to 30%. The fitted force constants give no imaginary phonon.", "Its phonons' widths are on average 25.2% of their frequencies, counting none as over 100%, where we trust this perturbation theory only up to 8%. Without four-phonon scattering, whose calculated rates are unsure once they are so high, the mean width would be 15.0%. The solution itself came to 0.33 W/(m K), as a mean over directions. That and the figures below may be far off, and count as no values. In our tests, crystals that were too anharmonic mostly came out at 0.4 to 0.9 times their measured conductivities, but CuI at 4 times. The force constants were fitted to the forces in 142 randomly displaced supercells, with Born charges found by perturbation theory with r²SCAN.", "By direction, the solution came to 0.37 W/(m K) along a, 0.34 along b and 0.31 along c, and its principal values are 0.25, 0.34 and 0.38. The lowest lies 16° from the normal to a and b.", "The heat capacity is 1.81 MJ/(m³ K). In displacements as large as classical thermal motion's, the cubic forces are 35% of the harmonic ones. The strongest bonds set that figure, which says little of a loosely held atom. Over all the modes, most of which carry little heat, the phonons' widths are on average 25.2% of their frequencies, and would be 15.0% without four-phonon scattering. Four-phonon collisions make 40% of the scattering of those that carry the heat.", "Half of the heat is carried by phonons below 19 cm⁻¹, and nine tenths below 62, in a spectrum that reaches 389 and whose widest gap runs from 261 to 303. Half is carried by free paths of over 6.3 nm, in modes that hold 0.24% of the heat capacity. Half is carried by phonons that are faster than 1.5 km/s, and half by those that live longer than 3.3 ps. These medians follow whichever modes still carry the heat, so more scattering can raise them.", "By frequency, in steps of 25 cm⁻¹ from zero, the shares of the heat are 73, 15, 3, 0, 2, 0, 1, 1 and 0%, with 5% above 225. By branch, counted from the lowest at each wavevector, the first 6 carry 32, 31, 21, 2, 1 and 1%, and the other 30 together 14%.", "These are the 8 modes with the largest shares of the heat on this mesh of 810 wavevectors, each with its number of equivalent wavevectors, its frequency, speed and lifetime, and their joint share: branch 3 at q = (0, 0, 1/9), ×2, 14 cm⁻¹, 2.7 km/s, 12 ps, 5.2%; branch 1 at q = (1/9, 0, −1/9), ×2, 11 cm⁻¹, 1.8 km/s, 16 ps, 3.6%; branch 2 at q = (0, 1/5, 1/9), ×4, 13 cm⁻¹, 1.6 km/s, 9.0 ps, 2.9%; branch 3 at q = (1/9, 0, −1/9), ×2, 19 cm⁻¹, 2.8 km/s, 4.7 ps, 2.7%; branch 2 at q = (1/9, 0, −1/9), ×2, 12 cm⁻¹, 1.8 km/s, 11 ps, 2.5%; branch 1 at q = (0, 0, 1/9), ×2, 6 cm⁻¹, 1.5 km/s, 18 ps, 2.5%; branch 1 at q = (1/9, 1/5, −1/9), ×4, 12 cm⁻¹, 1.4 km/s, 9.0 ps, 2.3%; branch 3 at q = (0, 1/5, 0), ×2, 20 cm⁻¹, 2.9 km/s, 3.6 ps, 2.3%. The modes nearest Γ also stand for the longer waves that the mesh misses, so their shares, and those of the lowest frequencies, depend on the mesh. The four-phonon rates are sampled at random, so the lifetime and share of a mode that is scattered mostly that way can be far off.", "It would be 25% higher without four-phonon scattering, the same with one isotope of each element, and the same by relaxation times, which treat every collision as resisting the flow. Tunnelling between modes gives 70% of it, or 0.23 W/(m K), which is left out of the shares of the heat above. Our own correction for the longest sound waves, which phono3py's mesh samples poorly, gives 6% of the conductivity. In grains of 100 nm, whose walls scatter every phonon, it is 0.32 W/(m K), or 97% as much. That includes 0.23 W/(m K) of tunnelling, which was calculated again with the walls' scattering added to the modes' widths. Of the heat in those grains, tunnelling aside, half is carried below 19 cm⁻¹ and nine tenths below 72, and the lowest three branches carry 82%. With tunnelling, the conductivity within such a grain is 0.36 W/(m K) along a, 0.33 along b and 0.29 along c. Tunnelling isn't calculated again for the mean values without four-phonon scattering and with one isotope of each element, but is held at 0.23 W/(m K).", "By the fitted force constants, the lowest optical mode at Γ is 33 cm⁻¹, with 79% of its kinetic energy on Ag (45% on Ag2 and 35% on Ag1) and 11% on S; and the lowest mode of the waves that double the cell, at q = (0, 0, 1/2), is 23 cm⁻¹, with 69% of its kinetic energy on Ag (35% on Ag1 and 34% on Ag2), 17% on S and 15% on Se. Under 40 cm⁻¹ the fit can be off by tens of cm⁻¹, and can hide a weak instability. A mode can be low because its atoms are heavy, so these shares needn't show which atom is held most loosely.", "At 600 K its phonons are strongly damped. Heat then also shifts their frequencies, which is left out, and can change the value by a third or more.", "A separate calculation of its harmonic spectrum, by frozen waves, found no imaginary mode at its own wavevectors."]}, "run_times": {"this_property": ["Drawing of randomly displaced supercells: 2 s on 4 vCPUs (AMD EPYC).", "r²SCAN single point, 124 runs: from 8 s (48 atoms, 6 k-points) to 40 s (60 atoms, 12 k-points) on 16 vCPUs (Intel Xeon), summing to 40 min.", "r²SCAN single point, 22 runs (36 atoms): from 22 s to 48 s (both of those: 9 k-points) on 4 vCPUs (Intel Xeon), summing to 14 min.", "r²SCAN DFPT permittivity and Born charges with their ground state (12 atoms, 63 k-points, further k-points of its own for the field's response): 60 s on 16 vCPUs (Intel Xeon).", "phono3py and FourPhonon, phonon Boltzmann transport with three-phonon scattering and randomly sampled four-phonon processes, after a fit of force constants to given forces (12 atoms, 810 three-phonon q-points): 8.0 min on 16 vCPUs (AMD EPYC).", "Together these used 14 vCPU-hours."]}}